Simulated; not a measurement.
{"material": "amorphous SiO₂/largely crystalline HfO₂ with an oxide layer of 50% Lu and 50% Nb", "family": "dipole layers between amorphous silica and largely crystalline hafnia", "design": {"dopant": "Nb", "codopant": "Lu", "share": 50}, "added_cations_1e14_per_cm2": {"Lu": 3.63, "Nb": 3.63}, "method": "Learned potentials made this structure. NEP89 quenched the two films, and PET-MAD relaxed them, and then, with every mass set to 25 u, melted the middle of the stack at 5000 K, held it at 3200 K for 4.5 ps, cooled it to 1400 K in 9 ps and then to 100 K, and relaxed it. r²SCAN at 500 eV (PAW, Γ point, dipole correction) then relaxed it for up to 12 steps, towards 0.12 eV/Å. Atoms tagged 0 stayed where the potentials put them, and those tagged 2 moved as one body. The undoped stacks' and crystalline oxides' values were calculated beforehand in the DFT code, with the same PAW files. A threshold shift is the vacuum step of a blank, which is the same stack with a layer of HfO₂, less this stack's.", "check_against_measurements": "This method missed its check: for six elements, differences between mean shifts were 0.32 V off, where 0.25 was allowed and predicting no change gives 0.44. That supports a large change's direction, and not its size. The other quantities are unchecked. No measured shift was compared for Lu. No measured shift was compared for Nb.", "limits": "There is no silicon channel, gate metal or fixed charge, and the layer was put at the interface by hand. The potentials have no explicit long-range electrostatics. PET-MAD's energies favour large dipoles more than r²SCAN's do, so it probably exaggerates differences between layers. The slab's free faces can set its gap. The melt's height is fixed by an assumed volume for each oxide, which the added thickness mostly repeats.", "note": "This is one small glass. Its step scatters from glass to glass by 0.6 to 1.2 V, depending on the layer, so only the mean of many is a prediction. A state's shares are as the DFT code divides it among the atoms, and another division would give other shares.", "zero_of_the_shifts": "The blank only adds HfO₂ to HfO₂, which should shift nothing, yet its vacuum step lies 0.26 ± 0.05 V from that of the stack with no layer, for an unknown cause. So the zero of these shifts is unsure by about that much, and those from the blank were mostly more negative than the measured ones.", "threshold_shift_of_all_cells_V": {"mean": 0.104, "standard_error": 0.074, "cells": 128, "mean_from_the_stack_with_no_layer": 0.369}, "r2SCAN": {"vacuum_step_hafnia_less_silica_eV": -3.157, "slab_gap_eV": 2.026, "highest_filled_state_shares": {"O": 0.91, "Si": 0.04, "Hf": 0.0, "Nb": 0.0, "Lu": 0.05}, "lowest_empty_state_shares": {"O": 0.34, "Si": 0.0, "Hf": 0.08, "Nb": 0.58, "Lu": 0.0}, "threshold_shift_V": 1.455, "largest_force_left_eV_per_angstrom": 0.115, "dopants": {"Lu": {"effective_coordination_number": 4.96, "oxygen_bond_angstrom": 2.162, "share_of_its_oxygens_on_Si": 0.25, "share_of_its_oxygens_on_Hf": 0.6}, "Nb": {"effective_coordination_number": 4.62, "oxygen_bond_angstrom": 1.914, "share_of_its_oxygens_on_Si": 0.05, "share_of_its_oxygens_on_Hf": 0.76}}, "Si_O_Si_bridges": 45, "oxygens_on_one_Si": 6, "O_O_bonds": 0}, "structure_from_the_learned_potentials": {"cell_angstrom": [10.5, 10.5, 29.0], "elements": "O O O O O Si Si Si Si O Si Si O O O O O O O O Si Si O O Si Si O O O O Si O O Si Si O O Si O O Si Si Si Si O Si O O O O O O Si Si O O O Si O O O O O Si O O O O O Si O O Hf O Hf Hf Hf Hf O O O O O O O O O O O Hf O O O O O O O O O O O O O O Hf Hf Hf O O O O O Hf Hf Hf O O O O O Hf Hf Hf Hf Hf Hf O Hf O Hf Hf O O O O O Hf Hf O O Hf O O O O Nb O Nb O Lu O O O Lu O O Nb O Nb O O O Lu O O O Lu O", "tags": "011010011110010011100101011000111100001111111011100001110000000000111001221111211121211221222121121212211212212121211212122122221122111121222112111111111111111111111111", "positions_angstrom": [[1.5, 6.109, 8.402], [0.237, 1.319, 11.474], [3.818, 9.983, 14.326], [9.453, 1.032, 5.075], [7.365, 4.546, 15.46], [4.208, 8.184, 6.08], [9.647, 2.476, 5.87], [0.273, 5.994, 13.038], [9.803, 8.109, 11.325], [3.904, 9.373, 10.411], [7.28, 4.505, 9.352], [3.072, 6.487, 8.268], [7.533, 4.379, 7.771], [10.463, 4.955, 11.798], [8.498, 3.562, 5.456], [2.8, 2.696, 7.394], [2.24, 1.419, 9.688], [0.598, 3.356, 9.903], [5.751, 7.667, 11.22], [9.347, 2.106, 7.433], [7.524, 4.675, 6.185], [9.968, 4.394, 10.368], [7.769, 8.031, 7.513], [4.231, 4.773, 11.937], [6.704, 9.218, 7.543], [0.095, 6.808, 8.731], [8.392, 7.345, 11.47], [3.265, 4.152, 5.31], [8.193, 6.123, 5.8], [9.105, 8.671, 5.274], [1.386, 2.242, 10.805], [5.923, 2.826, 12.425], [9.127, 0.551, 9.559], [6.54, 1.33, 12.156], [9.963, 10.041, 5.586], [0.976, 9.902, 5.067], [5.645, 8.907, 6.358], [2.952, 1.328, 8.258], [5.8, 0.659, 10.864], [2.231, 2.768, 12.02], [7.001, 6.656, 11.105], [4.167, 7.835, 10.887], [9.35, 0.615, 11.15], [5.653, 4.203, 11.58], [9.758, 5.578, 9.292], [2.338, 2.895, 5.837], [9.48, 9.62, 11.71], [3.611, 6.792, 9.783], [7.101, 6.107, 9.584], [3.351, 7.867, 7.433], [0.69, 3.065, 5.705], [9.98, 10.101, 7.208], [4.397, 5.188, 5.948], [5.036, 10.318, 9.722], [5.978, 9.224, 8.979], [6.759, 5.343, 12.031], [5.934, 4.643, 5.745], [2.359, 10.478, 5.682], [3.961, 5.355, 7.516], [3.424, 9.337, 5.26], [2.252, 0.192, 7.314], [2.692, 1.472, 5.087], [4.458, 0.77, 8.522], [8.807, 7.499, 6.406], [10.143, 7.243, 7.27], [4.354, 6.725, 5.333], [10.476, 7.997, 9.828], [8.465, 3.781, 10.237], [5.928, 3.844, 9.985], [9.003, 0.622, 7.99], [7.481, 0.161, 7.56], [0.342, 7.483, 12.382], [3.925, 4.951, 23.504], [5.075, 3.2, 23.929], [5.392, 6.861, 18.612], [5.591, 2.901, 18.671], [2.373, 5.814, 16.145], [0.144, 6.655, 18.479], [10.325, 3.21, 23.933], [4.305, 8.739, 18.667], [6.392, 4.841, 18.373], [10.361, 2.874, 16.23], [2.633, 3.208, 23.88], [3.938, 5.621, 17.679], [5.395, 4.952, 22.115], [9.254, 9.857, 20.16], [9.156, 3.136, 19.926], [5.394, 8.453, 22.113], [10.321, 10.209, 23.928], [10.302, 9.856, 17.301], [7.879, 10.207, 23.879], [7.921, 8.457, 21.921], [5.396, 1.455, 22.11], [9.868, 1.018, 18.372], [2.63, 10.205, 23.876], [9.304, 8.171, 18.177], [8.791, 9.482, 16.063], [2.674, 1.46, 21.921], [0.46, 6.421, 16.459], [2.672, 8.459, 21.916], [9.56, 5.829, 14.057], [5.072, 10.204, 23.926], [5.07, 6.702, 23.928], [1.304, 8.466, 18.206], [7.037, 8.595, 16.027], [1.26, 10.21, 22.403], [5.742, 10.2, 18.525], [7.923, 4.956, 21.924], [10.321, 6.706, 23.929], [1.42, 6.727, 20.207], [7.878, 6.71, 23.879], [6.035, 8.199, 14.367], [6.513, 3.204, 22.403], [8.405, 1.238, 19.854], [1.263, 3.21, 22.405], [7.004, 1.4, 18.406], [6.728, 6.733, 20.208], [7.925, 1.459, 21.922], [1.459, 3.216, 20.255], [7.882, 3.207, 23.88], [2.827, 5.047, 19.746], [3.922, 8.453, 23.502], [9.173, 8.456, 23.507], [8.016, 4.872, 19.778], [6.509, 6.703, 22.404], [9.176, 4.956, 23.508], [2.628, 6.708, 23.872], [3.928, 1.453, 23.504], [3.945, 6.688, 20.05], [2.69, 1.647, 19.798], [6.511, 10.205, 22.403], [0.144, 8.459, 22.117], [9.272, 5.024, 18.097], [3.972, 3.399, 19.761], [1.496, 5.013, 18.252], [4.407, 5.082, 14.944], [9.176, 1.459, 23.508], [2.612, 8.419, 19.747], [0.146, 1.462, 22.117], [2.674, 4.954, 21.919], [1.258, 6.708, 22.4], [6.769, 10.116, 20.284], [4.402, 1.11, 18.88], [0.144, 4.958, 22.115], [6.175, 6.786, 16.648], [8.25, 8.336, 19.83], [9.215, 6.652, 20.112], [5.75, 4.871, 16.161], [6.292, 0.614, 13.561], [9.476, 4.82, 15.778], [3.494, 7.727, 12.373], [1.694, 5.688, 13.783], [1.994, 3.989, 15.639], [5.03, 1.073, 15.055], [1.004, 0.252, 15.99], [8.123, 1.373, 11.848], [1.646, 2.049, 15.99], [5.332, 2.991, 16.657], [4.158, 8.261, 14.069], [1.937, 10.296, 20.192], [2.025, 2.054, 17.861], [3.235, 7.52, 15.481], [0.12, 3.205, 18.414], [6.725, 3.232, 20.322], [6.888, 8.47, 18.304], [5.861, 10.134, 16.496], [3.0, 4.028, 13.404], [3.115, 1.995, 14.821]]}, "structure_after_r2SCAN": {"cell_angstrom": [10.5, 10.5, 29.0], "elements": "O O O O O Si Si Si Si O Si Si O O O O O O O O Si Si O O Si Si O O O O Si O O Si Si O O Si O O Si Si Si Si O Si O O O O O O Si Si O O O Si O O O O O Si O O O O O Si O O Hf O Hf Hf Hf Hf O O O O O O O O O O O Hf O O O O O O O O O O O O O O Hf Hf Hf O O O O O Hf Hf Hf O O O O O Hf Hf Hf Hf Hf Hf O Hf O Hf Hf O O O O O Hf Hf O O Hf O O O O Nb O Nb O Lu O O O Lu O O Nb O Nb O O O Lu O O O Lu O", "tags": "011010011110010011100101011000111100001111111011100001110000000000111001221111211121211221222121121212211212212121211212122122221122111121222112111111111111111111111111", "positions_angstrom": [[1.5, 6.109, 8.402], [0.145, 1.264, 11.504], [3.544, 9.662, 14.322], [9.453, 1.032, 5.075], [7.037, 4.186, 15.399], [4.208, 8.184, 6.08], [9.647, 2.476, 5.87], [0.091, 5.813, 13.017], [9.725, 8.007, 11.36], [3.852, 9.342, 10.388], [7.191, 4.485, 9.337], [3.072, 6.487, 8.268], [7.533, 4.379, 7.771], [10.447, 4.851, 11.708], [8.498, 3.562, 5.456], [2.8, 2.696, 7.394], [2.163, 1.307, 9.649], [0.49, 3.222, 9.835], [5.66, 7.647, 11.273], [9.347, 2.106, 7.433], [7.524, 4.675, 6.185], [9.896, 4.303, 10.283], [7.769, 8.031, 7.513], [4.136, 4.641, 12.027], [6.704, 9.218, 7.543], [0.072, 6.751, 8.719], [8.29, 7.292, 11.493], [3.265, 4.152, 5.31], [8.193, 6.123, 5.8], [9.105, 8.671, 5.274], [1.285, 2.117, 10.73], [5.92, 2.769, 12.401], [9.084, 0.518, 9.572], [6.449, 1.248, 12.167], [9.963, 10.041, 5.586], [0.976, 9.902, 5.067], [5.645, 8.907, 6.358], [2.952, 1.328, 8.258], [5.744, 0.608, 10.858], [2.198, 2.61, 11.906], [6.894, 6.619, 11.115], [4.096, 7.809, 10.865], [9.276, 0.523, 11.166], [5.569, 4.138, 11.586], [9.732, 5.487, 9.21], [2.338, 2.895, 5.837], [9.458, 9.533, 11.721], [3.626, 6.733, 9.773], [7.014, 6.085, 9.593], [3.351, 7.867, 7.433], [0.69, 3.065, 5.705], [9.98, 10.101, 7.208], [4.397, 5.188, 5.948], [5.0, 10.278, 9.701], [5.968, 9.199, 8.981], [6.64, 5.307, 12.034], [5.934, 4.643, 5.745], [2.359, 10.478, 5.682], [3.961, 5.355, 7.516], [3.424, 9.337, 5.26], [2.252, 0.192, 7.314], [2.692, 1.472, 5.087], [4.458, 0.77, 8.522], [8.807, 7.499, 6.406], [10.143, 7.243, 7.27], [4.354, 6.725, 5.333], [10.435, 7.868, 9.893], [8.369, 3.752, 10.234], [5.829, 3.839, 9.977], [9.003, 0.622, 7.99], [7.481, 0.161, 7.56], [0.17, 7.35, 12.498], [3.469, 4.494, 23.446], [4.619, 2.743, 23.871], [4.931, 6.452, 18.585], [5.145, 2.458, 18.631], [1.983, 5.484, 16.047], [-0.309, 6.215, 18.424], [9.869, 2.752, 23.875], [3.882, 8.312, 18.65], [5.959, 4.401, 18.319], [9.984, 2.458, 16.142], [2.177, 2.75, 23.822], [3.486, 5.228, 17.663], [4.94, 4.494, 22.057], [8.807, 9.437, 20.188], [8.709, 2.702, 19.851], [4.939, 7.996, 22.054], [9.866, 9.752, 23.87], [9.945, 9.432, 17.192], [7.424, 9.75, 23.82], [7.466, 8.0, 21.863], [4.94, 0.997, 22.052], [9.432, 0.544, 18.309], [2.174, 9.747, 23.817], [8.905, 7.8, 18.18], [8.447, 9.015, 15.989], [2.218, 1.002, 21.862], [0.047, 6.041, 16.412], [2.217, 8.001, 21.858], [9.336, 5.497, 13.952], [4.616, 9.746, 23.867], [4.614, 6.244, 23.87], [0.906, 8.014, 18.128], [6.672, 8.171, 15.996], [0.805, 9.752, 22.344], [5.312, 9.769, 18.459], [7.468, 4.498, 21.865], [9.865, 6.249, 23.871], [0.962, 6.295, 20.154], [7.422, 6.253, 23.82], [5.697, 7.828, 14.335], [6.058, 2.746, 22.345], [7.973, 0.804, 19.794], [0.808, 2.753, 22.346], [6.567, 0.965, 18.371], [6.273, 6.289, 20.16], [7.469, 1.002, 21.864], [0.998, 2.752, 20.196], [7.426, 2.75, 23.822], [2.378, 4.61, 19.672], [3.467, 7.995, 23.443], [8.717, 7.999, 23.448], [7.575, 4.439, 19.702], [6.054, 6.246, 22.346], [8.72, 4.499, 23.449], [2.173, 6.251, 23.813], [3.472, 0.996, 23.446], [3.495, 6.248, 20.03], [2.238, 1.206, 19.712], [6.056, 9.748, 22.345], [-0.311, 8.001, 22.058], [8.826, 4.593, 18.009], [3.514, 2.96, 19.701], [1.024, 4.573, 18.218], [4.08, 4.739, 14.977], [8.721, 1.001, 23.449], [2.169, 7.978, 19.686], [-0.31, 1.005, 22.058], [2.218, 4.496, 21.86], [0.803, 6.25, 22.342], [6.322, 9.661, 20.231], [3.967, 0.671, 18.836], [-0.312, 4.5, 22.056], [5.784, 6.377, 16.636], [7.813, 7.926, 19.79], [8.754, 6.204, 20.057], [5.438, 4.469, 16.151], [6.067, 0.518, 13.546], [9.168, 4.419, 15.634], [3.281, 7.595, 12.273], [1.486, 5.494, 13.831], [1.566, 3.647, 15.561], [4.741, 0.757, 15.03], [0.645, -0.122, 15.926], [8.049, 1.222, 11.932], [1.283, 1.677, 15.885], [4.98, 2.574, 16.612], [3.825, 7.936, 14.042], [1.492, 9.848, 20.137], [1.612, 1.654, 17.788], [2.905, 7.192, 15.476], [-0.32, 2.762, 18.323], [6.271, 2.793, 20.272], [6.474, 8.05, 18.262], [5.51, 9.727, 16.451], [2.809, 3.815, 13.364], [2.801, 1.679, 14.796]]}, "run_times": ["melt and quench of 2 cells with the learned potential PET-MAD, 64 runs (168 atoms): 2,389 to 7,216 s each on 4 vCPUs (AMD EPYC, Intel Xeon).", "r²SCAN relaxation, 128 runs (168 atoms): 129 to 948 s each on 16 vCPUs (AMD EPYC, Intel Xeon).", "HSE06 single point, 4 runs (168 atoms): 418 to 875 s each on 16 vCPUs (AMD EPYC, Intel Xeon)."]}